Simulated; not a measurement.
{"series": "Ions by the loss of Me from BMeIₙ, in the gas", "what_changes": "the number of I ligands, n", "about": "These values are gathered from the members' own records, and the series may have further members that aren't given here. A pair of members is compared in the methods that have both. The methods disagree on it if two put it in opposite orders, each by more than any stated margin, and it's otherwise too close to tell if one is within that margin. Signs are counted likewise. A percentage is null where the mean size is within the margin. Agreement between methods doesn't show that they're right.", "quantities": [{"quantity": "the threshold at 0 K of dissociative attachment, with the electron on what is lost, in eV", "methods_and_checks": ["A threshold is the least energy that an electron has to bring for the parts at rest, with no barrier or resonance calculated, and a negative one means that the step gives out energy. Single points in PySCF, in a triple-zeta basis with diffuse functions (quadruple zeta for CCSD(T)), on ωB97X-D3(BJ) structures, with a shared spin–orbit shift and, unless the value is vertical, zero-point energy. A member may never have been made. Each ion has the lowest form that any start reached. Other isomers weren't searched for, and may lie lower. Thresholds of attachment aren't checked against measurements."], "members": [{"member": "e⁻ + BMe → B + CH3⁻", "ωB97M-V": 4.0, "PBE0-D3(BJ)": 3.99, "r²SCAN-D4": 3.86, "B2GP-PLYP-D3(BJ)": 3.88, "CCSD(T)": 3.83}, {"member": "e⁻ + BMeI → BI + CH3⁻", "ωB97M-V": 2.92, "PBE0-D3(BJ)": 3.32, "r²SCAN-D4": 3.3, "B2GP-PLYP-D3(BJ)": 3.11, "CCSD(T)": 2.78}, {"member": "e⁻ + BMeI2 → BI2 + CH3⁻", "ωB97M-V": 4.43, "PBE0-D3(BJ)": 4.35, "r²SCAN-D4": 4.14, "B2GP-PLYP-D3(BJ)": 4.34, "CCSD(T)": 4.25}], "agreement": {"margin": 0.05, "all methods": {"on_each_member's_sign": {"agree": 3, "disagree": 0}, "on_each_pair's_order": {"agree": 3, "disagree": 0}}, "PBE0-D3(BJ) against ωB97M-V": {"on_each_member's_sign": {"agree": 3, "disagree": 0}, "on_each_pair's_order": {"agree": 3, "disagree": 0}, "mean_difference": 0.103, "mean_absolute_difference_as_percent_of_the_mean_size": 4.3, "mean_absolute_difference_in_changes_between_members_as_percent_of_their_mean_size": 31.8}, "r²SCAN-D4 against ωB97M-V": {"on_each_member's_sign": {"agree": 3, "disagree": 0}, "on_each_pair's_order": {"agree": 3, "disagree": 0}, "mean_difference": -0.0167, "mean_absolute_difference_as_percent_of_the_mean_size": 7.1, "mean_absolute_difference_in_changes_between_members_as_percent_of_their_mean_size": 44.4}, "B2GP-PLYP-D3(BJ) against ωB97M-V": {"on_each_member's_sign": {"agree": 3, "disagree": 0}, "on_each_pair's_order": {"agree": 3, "disagree": 0}, "mean_difference": -0.00667, "mean_absolute_difference_as_percent_of_the_mean_size": 3.5, "mean_absolute_difference_in_changes_between_members_as_percent_of_their_mean_size": 20.5}, "CCSD(T) against ωB97M-V": {"on_each_member's_sign": {"agree": 3, "disagree": 0}, "on_each_pair's_order": {"agree": 3, "disagree": 0}, "mean_difference": -0.163, "mean_absolute_difference_as_percent_of_the_mean_size": 4.3, "mean_absolute_difference_in_changes_between_members_as_percent_of_their_mean_size": 2.6}}}, {"quantity": "the threshold at 0 K of dissociative ionisation, in eV", "methods_and_checks": ["A threshold is the least energy that an electron has to bring for the parts at rest, with no barrier or resonance calculated, and a negative one means that the step gives out energy. Single points in PySCF, in a triple-zeta basis with diffuse functions (quadruple zeta for CCSD(T)), on ωB97X-D3(BJ) structures, with a shared spin–orbit shift and, unless the value is vertical, zero-point energy. A member may never have been made. Each ion has the lowest form that any start reached. Other isomers weren't searched for, and may lie lower. The check that follows covers only the members that are marked as within it. On 16 measured thresholds of dissociative ionisation (of halomethanes, three hydrides and three carbonyls), ωB97M-V is off by a mean of 0.25 eV (2.1%), which passes the limit of 3% that was set beforehand, as do its trends."], "members": [{"member": "e⁻ + BMe → B⁺ + CH3 + 2 e⁻", "ωB97M-V": 12.3, "PBE0-D3(BJ)": 12.56, "r²SCAN-D4": 12.49, "B2GP-PLYP-D3(BJ)": 12.3, "CCSD(T)": 12.12}, {"member": "e⁻ + BMeI → BI⁺ + CH3 + 2 e⁻", "ωB97M-V": 12.25, "PBE0-D3(BJ)": 12.29, "r²SCAN-D4": 12.08, "B2GP-PLYP-D3(BJ)": 12.1, "CCSD(T)": 12.09}, {"member": "e⁻ + BMeI2 → BI2⁺ + CH3 + 2 e⁻", "ωB97M-V": 11.22, "PBE0-D3(BJ)": 11.16, "r²SCAN-D4": 10.92, "B2GP-PLYP-D3(BJ)": 11.01, "CCSD(T)": 11.1}], "agreement": {"margin": 0.05, "all methods": {"on_each_member's_sign": {"agree": 3, "disagree": 0}, "on_each_pair's_order": {"agree": 2, "disagree": 0, "too_close_to_tell": 1}}, "PBE0-D3(BJ) against ωB97M-V": {"on_each_member's_sign": {"agree": 3, "disagree": 0}, "on_each_pair's_order": {"agree": 2, "disagree": 0, "too_close_to_tell": 1}, "mean_difference": 0.08, "mean_absolute_difference_as_percent_of_the_mean_size": 1.0, "mean_absolute_difference_in_changes_between_members_as_percent_of_their_mean_size": 29.6}, "r²SCAN-D4 against ωB97M-V": {"on_each_member's_sign": {"agree": 3, "disagree": 0}, "on_each_pair's_order": {"agree": 2, "disagree": 0, "too_close_to_tell": 1}, "mean_difference": -0.0933, "mean_absolute_difference_as_percent_of_the_mean_size": 1.8, "mean_absolute_difference_in_changes_between_members_as_percent_of_their_mean_size": 45.4}, "B2GP-PLYP-D3(BJ) against ωB97M-V": {"on_each_member's_sign": {"agree": 3, "disagree": 0}, "on_each_pair's_order": {"agree": 2, "disagree": 0, "too_close_to_tell": 1}, "mean_difference": -0.12, "mean_absolute_difference_as_percent_of_the_mean_size": 1.0, "mean_absolute_difference_in_changes_between_members_as_percent_of_their_mean_size": 19.4}, "CCSD(T) against ωB97M-V": {"on_each_member's_sign": {"agree": 3, "disagree": 0}, "on_each_pair's_order": {"agree": 2, "disagree": 0, "too_close_to_tell": 1}, "mean_difference": -0.153, "mean_absolute_difference_as_percent_of_the_mean_size": 1.3, "mean_absolute_difference_in_changes_between_members_as_percent_of_their_mean_size": 5.6}}}, {"quantity": "the threshold at 0 K of dissociative attachment, with the electron on what remains, in eV", "methods_and_checks": ["A threshold is the least energy that an electron has to bring for the parts at rest, with no barrier or resonance calculated, and a negative one means that the step gives out energy. Single points in PySCF, in a triple-zeta basis with diffuse functions (quadruple zeta for CCSD(T)), on ωB97X-D3(BJ) structures, with a shared spin–orbit shift and, unless the value is vertical, zero-point energy. A member may never have been made. Each ion has the lowest form that any start reached. Other isomers weren't searched for, and may lie lower. Thresholds of attachment aren't checked against measurements."], "members": [{"member": "e⁻ + BMe → B⁻ + CH3", "ωB97M-V": 3.73, "PBE0-D3(BJ)": 3.45, "r²SCAN-D4": 3.15, "B2GP-PLYP-D3(BJ)": 3.61, "CCSD(T)": 3.63}, {"member": "e⁻ + BMeI → BI⁻ + CH3", "ωB97M-V": 2.42, "PBE0-D3(BJ)": 2.51, "r²SCAN-D4": 2.38, "B2GP-PLYP-D3(BJ)": 2.47, "CCSD(T)": 2.29}, {"member": "e⁻ + BMeI2 → BI2⁻ + CH3", "ωB97M-V": 2.52, "PBE0-D3(BJ)": 2.55, "r²SCAN-D4": 2.34, "B2GP-PLYP-D3(BJ)": 2.55, "CCSD(T)": 2.34}], "agreement": {"margin": 0.05, "all methods": {"on_each_member's_sign": {"agree": 3, "disagree": 0}, "on_each_pair's_order": {"agree": 2, "disagree": 0, "too_close_to_tell": 1}}, "PBE0-D3(BJ) against ωB97M-V": {"on_each_member's_sign": {"agree": 3, "disagree": 0}, "on_each_pair's_order": {"agree": 2, "disagree": 0, "too_close_to_tell": 1}, "mean_difference": -0.0533, "mean_absolute_difference_as_percent_of_the_mean_size": 4.6, "mean_absolute_difference_in_changes_between_members_as_percent_of_their_mean_size": 28.2}, "r²SCAN-D4 against ωB97M-V": {"on_each_member's_sign": {"agree": 3, "disagree": 0}, "on_each_pair's_order": {"agree": 2, "disagree": 0, "too_close_to_tell": 1}, "mean_difference": -0.267, "mean_absolute_difference_as_percent_of_the_mean_size": 9.2, "mean_absolute_difference_in_changes_between_members_as_percent_of_their_mean_size": 41.2}, "B2GP-PLYP-D3(BJ) against ωB97M-V": {"on_each_member's_sign": {"agree": 3, "disagree": 0}, "on_each_pair's_order": {"agree": 3, "disagree": 0}, "mean_difference": -0.0133, "mean_absolute_difference_as_percent_of_the_mean_size": 2.3, "mean_absolute_difference_in_changes_between_members_as_percent_of_their_mean_size": 13.0}, "CCSD(T) against ωB97M-V": {"on_each_member's_sign": {"agree": 3, "disagree": 0}, "on_each_pair's_order": {"agree": 2, "disagree": 0, "too_close_to_tell": 1}, "mean_difference": -0.137, "mean_absolute_difference_as_percent_of_the_mean_size": 4.7, "mean_absolute_difference_in_changes_between_members_as_percent_of_their_mean_size": 6.1}}}]}